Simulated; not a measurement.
{"formula": "SrMoO4", "space_group": "I4_1/a", "property": "relaxed structure and ground state", "method": {"name": "MS2", "program": "VASP 6.6.1", "in_general": "The crystal is relaxed with density functional theory in VASP, a plane-wave PAW code, using MS2, a meta-GGA functional, with spin. DFT starts from a learned potential's guess (PET-MAD or PET-OMat) where that lies near the starting structure, and from the starting structure too where the guess goes far. A few collinear magnetic orders are tried wherever a moment survives, and the relaxation keeps the starting symmetry unless such an order lowers it. All this is at 0 K, for perfectly ordered crystals, without zero-point energy, spin–orbit coupling, a Hubbard U or long-range dispersion forces. VASP gives the energies, forces and stresses, and our own optimiser moves the atoms and the cell, with the stress corrected for the finite cutoff. In our tests, runs on one structure settled in states up to 0.17 eV per atom apart, and volumes were up to 8% too small."}, "values": {"volume_Å3_per_atom": 14.6, "density_g_per_cm3": 4.69, "formation_energy_eV_per_atom": -2.593, "band_gap_eV": 4.01, "least_direct_gap_eV": 4.01, "magnetic_order": "none"}, "structure": {"origin_choice": 2, "cell": {"a": 5.407, "c": 11.982}, "sites": [["Sr", "4a", 0, 0.25, 0.125], ["Mo", "4b", 0, 0.25, 0.625], ["O", "16f", 0.1381, 0.0135, 0.7066]], "relaxed_in": "MS2", "starting_structure": "a measured one from the Crystallography Open Database", "before_relaxation": {"space_group": "I4_1/a", "origin_choice": 2, "cell": {"a": 5.395, "c": 12.026}, "sites": [["Sr", "4a", 0, 0.25, 0.125], ["Mo", "4b", 0, 0.25, 0.625], ["O", "16f", 0.1354, 0.0127, 0.7067]]}}, "measured": ["Measured at an unlisted temperature: a = 5.395 Å and c = 12.026 Å (Bernuy-Lopez et al., Chemistry of Materials, 2007; COD 4001303). The relaxed volume is 0.1% larger. In the measured cell, the relaxed fractional coordinates put every atom within 0.02 Å of its measured place."], "notes_on_the_results": {"notes": ["Relaxed SrMoO₄: space group I4_1/a, 12 atoms in the primitive cell, 14.60 Å³ per atom, 4.69 g/cm³", "Neighbours: Sr has 8 O (4 at 2.58 and 4 at 2.61 Å) [SrO₈ triangular dodecahedron]. Mo has 4 O at 1.77 Å [MoO₄ tetrahedron]. O has 1 Mo at 1.77 Å and 2 Sr at 2.58 and 2.61 Å. The shortest Sr–Mo distance is 3.82 Å.", "Formation energy: −2.593 eV per atom, from fcc Sr (space group Fm-3m), bcc Mo (space group Im-3m) and O₂ molecules.", "Magnetism: no moments survive from a start with parallel spins.", "Band gap (MS2): 4.01 eV, direct, at Γ."]}, "run_times": {"this_calculation": ["VASP, MS2 single point, 2 runs (12 atoms): 92 s (32 k-points, spin-polarised, light settings) and 2.4 min (128 k-points) on 4 vCPUs (Intel Xeon).", "The learned potential PET-OMat, finite-difference Hessian to precondition DFT's relaxation (12 atoms): 9 s on 4 vCPUs (AMD EPYC).", "VASP, MS2 relaxation (12 atoms, 32 k-points, 3 steps): 3.1 min on 4 vCPUs (Intel Xeon).", "VASP, MS2 single point with band energies (12 atoms, 75 k-points, bands at 52 k-points): 6.4 min on 4 vCPUs (Intel Xeon).", "Together these used 54 vCPU-minutes."]}}